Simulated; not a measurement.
{"formula": "NiMnSnTe3", "space_group": "Cmcm", "property": "band gap", "method": {"name": "HSE06, without phonons or spin–orbit coupling", "program": "dft", "known_error": "In our tests HSE06 left no gap in two magnets that are measured to have one of about 1 eV or more."}, "notes": ["The calculation keeps the crystal's symmetry, so it could miss a gap that needs orbitals or charges to order, or atoms to pair.", "The remaining notes are on the crystal's structure and ground state.", "r²SCAN+rVV10 can give a metal moments that are too large, or that the real one lacks, and can choose the wrong order."], "caution": "The crystal's structure or ground state is in some doubt; see the notes after the results.", "values": {"band_gap_eV": 0.0}, "structure": {"cell": {"a": 3.881, "b": 13.925, "c": 10.891}, "sites": [["Ni", "4c", 0, 0.3643, 0.25], ["Mn", "4a", 0, 0, 0], ["Sn", "4c", 0, 0.7419, 0.25], ["Te", "4c", 0, -0.0094, 0.25], ["Te", "8f", 0, 0.3613, 0.0137]], "relaxed_in": "r²SCAN+rVV10", "starting_structure": "a calculated one from the Open Quantum Materials Database"}, "ground_state": {"method": "r²SCAN+rVV10", "program": "dft", "energy_above_hull_meV_per_atom": 93, "band_gap_eV": 0.0, "band_gap_with_spin_orbit_eV": 0.0, "magnetic_order": "ferromagnetic"}, "notes_on_the_results": {"notes": ["Neither spin has a gap at the Fermi level in HSE06.", "The remaining notes are on the crystal's structure and ground state.", "The crystal's relaxation moved far from the starting structure.", "The crystal's strongest bonds, judged by their lengths, formed layers before its relaxation, and now form a three-dimensional network."]}, "run_times": {"this_property": ["HSE06 single point with band energies (12 atoms, 81 k-points, bands at 16 k-points, spin-polarised): 4.4 min on 16 vCPUs (Intel Xeon).", "HSE06 single point with band energies (12 atoms, 81 k-points, bands at 16 k-points, spin-polarised): 94 s on 32 vCPUs (Intel Xeon).", "PBEsol+U single point, 2 runs (12 atoms, 12 k-points, spin-polarised): 8 to 10 s each on 4 vCPUs (Intel Xeon).", "PBEsol+U search for the lowest filling of the orbitals (12 atoms, 12 k-points, spin-polarised, light settings): 9 s on 4 vCPUs (Intel Xeon).", "Together these used 2.0 vCPU-hours."]}}